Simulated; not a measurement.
{"formula": "Cs4GaI5", "space_group": "I4", "property": "Bader charges", "method": {"name": "r²SCAN+rVV10, with Bader's analysis of the density", "program": "our DFT code", "known_error": "In our tests on over 100 crystals, our DFT code's and VASP's mean charges of an element differed by 0.01 e in the median, and by about 0.3 e at most, in perchlorates, where our DFT code's match a calculation with all the electrons."}, "notes": ["Sites are numbered by element in the order of the structure's list, and are given only where an element's atoms differ by 0.05 e or more.", "A Bader charge is not an oxidation state: in a salt it's usually smaller, and in an alloy it also counts how the atoms share the space.", "Our own script averages the atoms' charges, and gives any maximum of the density on a bond between two like atoms of a non-metal or metalloid to those atoms.", "The values leave out spin–orbit coupling.", "The remaining notes are on the crystal's structure and ground state.", "The gap of a halide in r²SCAN+rVV10 is typically 25 to 35% too narrow, by our tests."], "structure": {"cell": {"a": 11.731, "c": 7.6}, "sites": [["Cs", "8c", 0.0914, 0.2988, 0], ["Ga", "2a", 0, 0, 0.5003], ["I", "2a", 0, 0, 0.1109], ["I", "8c", 0.0934, 0.2773, 0.501]], "relaxed_in": "r²SCAN+rVV10", "starting_structure": "a calculated one from the Alexandria database"}, "values": {"mean_charges_e": {"Cs": 0.81, "Ga": 0.56, "I": -0.76}, "charges_of_unlike_sites_e": {"I1": -0.7, "I2": -0.78}, "mean_basin_volumes_Å3": {"Cs": 41.9, "Ga": 30.9, "I": 60.4}}, "ground_state": {"method": "r²SCAN+rVV10", "program": "our DFT code", "energy_above_hull_meV_per_atom": 97, "magnetic_order": "none"}, "notes_on_the_results": {"notes": ["The basins leave out 4% of the cell, where the density is under 0.001 electrons per bohr³."]}, "run_times": {"this_property": ["Our DFT code, r²SCAN+rVV10 single point with Bader charges (10 atoms, 96 k-points): 84 s on 4 vCPUs (Intel Xeon)."]}}